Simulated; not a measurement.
{"formula": "Y3RuCu", "space_group": "Pmmn", "property": "plasma frequency and Fermi velocity", "method": {"name": "r²SCAN", "program": "The DFT code and BoltzTraP2 26.3.1", "known_error": "In our tests on 28 metals, its plasma frequencies missed the measured ones by 13% in the median and were mostly too high, most of all in the magnets Fe and FeSn, at 1.7 and 2.6 times the measured."}, "notes": ["BoltzTraP2 interpolated the bands from 376 irreducible k-points. The sums over the Fermi surface are at 300 K, without spin–orbit coupling. The plasma frequency is Drude's, unscreened. All electrons are taken to have one mean free path λ, which isn't calculated. Correlations that make electrons heavier are left out."], "values": {"plasma_frequency_eV": 2.89, "rms_fermi_velocity_1e5_m_per_s": 2.91, "resistivity_times_mean_free_path_1e-16_ohm_m2": 18.3, "lowest_plasma_frequency_eV": 2.61, "highest_plasma_frequency_eV": 3.08, "resistivity_times_mean_free_path_along_best_axis_1e-16_ohm_m2": 16.7, "resistivity_times_mean_free_path_along_worst_axis_1e-16_ohm_m2": 21.6}, "structure": {"origin_choice": 2, "cell": {"a": 4.081, "b": 9.022, "c": 6.435}, "sites": [["Y", "2a", 0.25, 0.25, 0.2415], ["Y", "4e", 0.25, 0.0583, 0.7247], ["Ru", "2b", 0.25, 0.75, 0.4658], ["Cu", "2b", 0.25, 0.75, 0.0677]], "relaxed_in": "r²SCAN", "starting_structure": "a calculated one from the Alexandria database"}, "ground_state": {"method": "r²SCAN", "program": "dft", "energy_above_hull_meV_per_atom": 78, "magnetic_order": "none"}, "notes_on_the_results": {"notes": ["The plasma frequency is 3.08 eV along c, 2.96 along a and 2.61 along b, with a root mean square of 2.89. On their own k-mesh, these sums have 0.89 states per eV and atom at the Fermi level.", "The resistivity times λ is 16.7 × 10⁻¹⁶ Ω m² along c, 17.5 along a and 21.6 along b, with a harmonic mean of 18.3."]}, "run_times": {"this_property": ["r²SCAN single point with band energies, 5 runs (10 atoms, 200 k-points): from 10 s (bands at 69 k-points) to 15 s (bands at 320 k-points) on 16 vCPUs (AMD EPYC), summing to 58 s.", "BoltzTraP2, band interpolation and Boltzmann transport, 3 runs (10 atoms, 10 bands): from 2 s (69 irreducible k-points) to 4 s (376 irreducible k-points) on 4 vCPUs (AMD EPYC), summing to 8 s.", "Together these used 16 vCPU-minutes."]}}